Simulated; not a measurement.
{"formula": "CoAlGe", "space_group": "Pnma", "property": "Bader charges", "method": {"name": "r²SCAN, with Bader's analysis of the density", "program": "our DFT code", "known_error": "In our tests on over 100 crystals, our DFT code's and VASP's mean charges of an element differed by 0.01 e in the median, and by about 0.3 e at most, in perchlorates, where our DFT code's match a calculation with all the electrons."}, "notes": ["A Bader charge is not an oxidation state: in a salt it's usually smaller, and in an alloy it also counts how the atoms share the space.", "Our own script averages the atoms' charges, and gives any maximum of the density on a bond between two like atoms of a non-metal or metalloid to those atoms.", "Electrons between the atoms, as in an electride, count as an atom's unless the density has a maximum there.", "The remaining notes are on the crystal's structure and ground state.", "r²SCAN puts the magnetic metals Cr, Fe and Co too low in energy beside many of their compounds, so one that has been made can seem unstable, most of all where that element is among its competing phases."], "caution": "The crystal's structure or ground state is in some doubt; see the notes after the results.", "values": {"mean_charges_e": {"Co": -1.31, "Al": 1.93, "Ge": -0.61}, "mean_basin_volumes_Å3": {"Co": 16.0, "Al": 6.8, "Ge": 19.8}}, "structure": {"cell": {"a": 7.744, "b": 3.936, "c": 5.594}, "sites": [["Co", "4c", 0.1153, 0.25, 0.0102], ["Al", "4c", 0.3726, 0.25, 0.7703], ["Ge", "4c", 0.363, 0.25, 0.2544]], "relaxed_in": "r²SCAN", "starting_structure": "a calculated one from the Alexandria database"}, "ground_state": {"method": "r²SCAN", "program": "our DFT code", "energy_above_hull_meV_per_atom": 133, "magnetic_order": "ferromagnetic", "kind_of_order_is_decided_in_this_method": false}, "notes_on_the_results": {"notes": ["The remaining notes are on the crystal's structure and ground state.", "Another structure of this formula, one built by analogy with a form of MnAlGe, in space group P4/nmm, lies 37 meV per atom below the crystal.", "The magnetic order is undecided, since the lowest states are too close to rank with confidence. DFT often gives a metal weak moments that the real one lacks, so this one's may not be real."]}, "run_times": {"this_property": ["Our DFT code, r²SCAN single point with Bader charges (12 atoms, 540 k-points, spin-polarised): 66 s on 16 vCPUs (AMD EPYC)."]}}